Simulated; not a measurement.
{"formula": "Mg2Pd2Sn", "space_group": "P4/mbm", "property": "band gap", "method": {"name": "HSE06, without phonons or spin–orbit coupling", "program": "dft", "known_error": "In our tests HSE06 closed several narrow gaps, of up to 0.3 eV, and an optical one of 0.75 eV. A zero can also be false where the real crystal has a lower symmetry."}, "values": {"band_gap_eV": 0.0, "band_gap_with_spin_orbit_eV": null}, "structure": {"cell": {"a": 7.309, "c": 3.345}, "sites": [["Mg", "4g", 0.1521, 0.6521, 0], ["Pd", "4h", 0.3567, 0.8567, 0.5], ["Sn", "2b", 0, 0, 0.5]], "relaxed_in": "r²SCAN", "starting_structure": "a calculated one from the Alexandria database"}, "ground_state": {"method": "r²SCAN", "program": "dft", "energy_above_hull_meV_per_atom": 64, "band_gap_eV": 0.0, "band_gap_with_spin_orbit_eV": 0.0, "magnetic_order": "none"}, "notes_on_the_results": {"notes": ["HSE06 with spin–orbit coupling wasn't run, since so plain a metal would have no gap with it either."]}, "run_times": {"this_property": ["HSE06 single point with band energies (10 atoms, 108 k-points, bands at 10 k-points): 28 s on 16 vCPUs (AMD EPYC)."]}}